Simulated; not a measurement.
{"formula": "HoCr2Si2", "space_group": "I4/mmm", "property": "electric field gradients and quadrupole couplings", "method": {"name": "r²SCAN", "program": "our DFT code", "known_error": "In our tests on 74 crystals, none a known magnet or with a U, 83 quadrupole couplings lay typically 10% from the measured ones, but small ones can be far off, and in four salts with nearly degenerate d orbitals Fe's Mössbauer splittings were mostly 1.6 to 3 times too large."}, "notes": ["The gradients are for atoms at rest. Vzz is the tensor's principal value of largest size. A coupling is the size of eQVzz/h, for the isotope's tabulated quadrupole moment Q (Stone, IAEA, INDC(NDS)-0833, 2021).", "The gradients are those of the magnetic state, whose order, uneven filling of the orbitals or slight distortion can give a site a gradient or an asymmetry that the structure's symmetry forbids. Where it makes a site's atoms differ, the largest is given. An NQR line leaves out the hyperfine field of that order, which would split it.", "In our tests on five metals of lanthanides with 4f in the core, each relaxed in both codes, our DFT code's and VASP's gradients at atoms other than the lanthanide and Pt differed by up to a quarter, and small ones and their asymmetries by more.", "Any hyperfine field from the 4f moments of Ho is left out.", "The remaining notes are on the crystal's structure and ground state.", "Ho is calculated as trivalent, with its 4f electrons held in the core, so their moment and levels are left out. Its PAW file is pslibrary's, regenerated with an added f projector that was set by agreement with VASP.", "r²SCAN can give a metal moments that are too large, or that the real one lacks, and can choose the wrong order.", "r²SCAN's large moments on Cr made several metals' volumes over 5% too large in our tests."], "caution": "Some of these results are doubtful; see the notes after them.", "structure": {"cell": {"a": 3.957, "c": 10.677}, "sites": [["Ho", "2a", 0, 0, 0], ["Cr", "4d", 0, 0.5, 0.25], ["Si", "4e", 0, 0, 0.389]], "relaxed_in": "r²SCAN", "starting_structure": "a measured one from the Crystallography Open Database"}, "values": {"sites": {"Ho": {"Vzz_1e21_V_per_m2": null}, "Cr": {"Vzz_1e21_V_per_m2": 2.19, "asymmetry": 0.0, "Vzz_axis": "along c", "isotope": "53Cr", "quadrupole_coupling_size_MHz": 7.93, "highest_NQR_line_MHz": 3.96}, "Si": {"Vzz_1e21_V_per_m2": 1.77, "asymmetry": 0.0}}}, "ground_state": {"method": "r²SCAN", "program": "our DFT code", "energy_above_hull_meV_per_atom": 0, "magnetic_order_without_4f_moments": "antiferromagnetic"}, "notes_on_the_results": {"notes": ["In 10²¹ V/m², Vzz comes out as −4.56 (asymmetry 0.00) at Ho. That isn't given as a value, since the 4f electrons are frozen as a round shell, which leaves out their own gradient.", "By Löwdin's projections, Cr's d orbitals hold 5.06 electrons, and dxy + dx²−y² − (dxz + dyz)/2 − dz² is +0.08, with z along the axis of Vzz. These counts move charge from anions to cations, so they compare only between sites with like neighbours, and to about 0.03 electron. A positive imbalance makes Vzz more positive, but uneven p orbitals, which aren't counted, often outweigh it.", "At Si, a coarser mesh of k-points may change the gradient by up to a quarter, or by 0.04 × 10²¹ V/m² where it is small."]}, "run_times": {"this_property": ["Our DFT code, r²SCAN single point with electric field gradients (5 atoms, 5,400 k-points, spin-polarised): 46 s on 16 vCPUs (AMD EPYC).", "Our DFT code, r²SCAN single point with electric field gradients (5 atoms, 2,304 k-points, spin-polarised): 66 s on 4 vCPUs (AMD EPYC).", "Our DFT code, r²SCAN single point (5 atoms, 1,125 k-points, spin-polarised): 49 s on 4 vCPUs (AMD EPYC).", "Together these used 20 vCPU-minutes."]}}